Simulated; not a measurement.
{"formula": "SrY4Se6", "space_group": "Cmcm", "property": "Bader charges", "method": {"name": "r²SCAN+rVV10, with Bader's analysis of the density", "program": "our DFT code", "known_error": "In our tests on over 100 crystals, our DFT code's and VASP's mean charges of an element differed by 0.01 e in the median, and by about 0.3 e at most, in perchlorates, where our DFT code's match a calculation with all the electrons."}, "notes": ["Sites are numbered by element in the order of the structure's list, and are given only where an element's atoms differ by 0.05 e or more.", "A Bader charge is not an oxidation state: in a salt it's usually smaller, and in an alloy it also counts how the atoms share the space.", "Our own script averages the atoms' charges, and gives any maximum of the density on a bond between two like atoms of a non-metal or metalloid to those atoms.", "Electrons between the atoms, as in an electride, count as an atom's unless the density has a maximum there."], "values": {"mean_charges_e": {"Sr": 1.53, "Y": 1.82, "Se": -1.47}, "charges_of_unlike_sites_e": {"Y1": 1.88, "Y2": 1.77, "Se1": -1.62, "Se2": -1.34, "Se3": -1.53, "Se4": -1.39}, "mean_basin_volumes_Å3": {"Sr": 19.2, "Y": 15.7, "Se": 34.1}}, "structure": {"cell": {"a": 4.084, "b": 13.414, "c": 20.907}, "sites": [["Sr", "4c", 0, 0.1595, 0.25], ["Y", "8f", 0, 0.0926, 0.6281], ["Y", "8f", 0, 0.3614, 0.5394], ["Se", "4a", 0, 0, 0], ["Se", "4c", 0, 0.8263, 0.25], ["Se", "8f", 0, 0.2696, 0.0873], ["Se", "8f", 0, 0.4549, 0.661]], "relaxed_in": "r²SCAN+rVV10", "starting_structure": "a calculated one from the Alexandria database"}, "ground_state": {"method": "r²SCAN+rVV10", "program": "our DFT code", "energy_above_hull_meV_per_atom": 25, "magnetic_order": "none"}, "run_times": {"this_property": ["Our DFT code, r²SCAN+rVV10 single point with Bader charges (22 atoms, 160 k-points): 75 s on 16 vCPUs (Intel Xeon)."]}}